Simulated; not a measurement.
{"formula": "C26H31N3O6", "space_group": "P1", "property": "effective masses", "method": {"name": "r²SCAN+rVV10 without spin–orbit coupling or phonons, as the bare bands' conductivity masses, averaged over each edge's carriers at 300 K", "program": "The DFT code and BoltzTraP2 26.3.1"}, "notes": ["A carrier's mass is the harmonic mean over directions.", "The distance to the next band is the least at one k-point, among the states within 0.1 eV of the edge.", "A density-of-states mass gives the effective density of states at 300 K, and can lie under the conductivity mass where a band isn't parabolic.", "Values are capped at 50 mₑ. A heavier mass is only rough, and the interpolation's noise can make it far too light.", "Coordinates of k are in the reciprocal axes of the conventional cell.", "The remaining notes are on the crystal's structure and ground state.", "In a crystal of molecules, the gap in r²SCAN+rVV10 was typically 35 to 45% narrower than by G₀W₀ in our tests."], "caution": "The crystal's structure or ground state is in some doubt; see the notes after the results.", "values": {"electron_mass_mₑ": 18, "electron_masses_by_direction_mₑ": {"at 8° from [110]": 7.7, "at 10° from [1−10]": 41, "at 4° from the normal to the ab plane": "over 50"}, "electron_density_of_states_mass_mₑ": 9.7, "effective_density_of_conduction_states_at_300_K_per_cm3": 7.5e+20, "conduction_bottom_at": "zone-boundary point k = (0.5, 0.5, −0.5)", "distance_to_the_next_conduction_band_eV": 0.95, "hole_mass_mₑ": 19, "hole_masses_by_direction_mₑ": {"at 15° from [110]": 13, "at 15° from the normal to the ab plane": 15, "at 3° from [1−10]": "over 50"}, "hole_density_of_states_mass_mₑ": 8.9, "effective_density_of_valence_states_at_300_K_per_cm3": 6.7e+20, "valence_top_at": "zone-boundary point k = (0.5, 0, −0.5)", "distance_to_the_next_valence_band_eV": 0.21}, "structure": {"cell": {"a": 8.76, "b": 9.146, "c": 9.341, "alpha": 109.93, "beta": 109.77, "gamma": 106.42}, "sites": [["C", "1a", 0, 0, 0], ["C", "1a", -0.0091, 0.1745, 0.5763], ["C", "1a", 0.0181, 0.1161, 0.6983], ["C", "1a", 0.1011, 0.1815, 0.4985], ["C", "1a", 0.1524, 0.5284, 0.959], ["C", "1a", 0.1601, 0.0717, 0.7453], ["C", "1a", 0.24, 0.1333, 0.5432], ["C", "1a", 0.2714, 0.081, 0.6692], ["C", "1a", 0.3411, 0.8982, 0.0251], ["C", "1a", 0.4082, 0.6753, 0.8468], ["C", "1a", 0.4204, 0.7704, 0.0218], ["C", "1a", 0.401, 0.5356, 0.4332], ["C", "1a", 0.4421, 0.7032, 0.4582], ["C", "1a", 0.5324, 0.5034, 0.5348], ["C", "1a", 0.6133, 0.8645, 0.1704], ["C", "1a", 0.6216, 0.4305, 0.1186], ["C", "1a", 0.6119, 0.8365, 0.5911], ["C", "1a", 0.6922, 0.0195, 0.639], ["C", "1a", 0.7018, 0.6359, 0.6696], ["C", "1a", 0.7368, 0.8054, 0.7021], ["C", "1a", 0.8134, 0.4693, 0.237], ["C", "1a", 0.8184, 0.3684, 0.3364], ["C", "1a", 0.8389, 0.2736, 1.0011], ["C", "1a", 0.8949, 0.0999, 0.7809], ["C", "1a", 0.9305, 0.6628, 0.3615], ["C", "1a", 0.9519, 0.8633, 0.0528], ["H", "1a", 0.0045, 0.771, 0.0113], ["H", "1a", 0.016, 0.9295, 0.1939], ["H", "1a", 0.0691, 0.6892, 0.4421], ["H", "1a", 0.0775, 0.2228, 0.4005], ["H", "1a", 0.1849, 0.0304, 0.8427], ["H", "1a", 0.2169, 0.3836, 0.0802], ["H", "1a", 0.2051, 0.8351, 0.9155], ["H", "1a", 0.2677, 0.605, 0.7429], ["H", "1a", 0.3234, 0.1347, 0.48], ["H", "1a", 0.2698, 0.4278, 0.3333], ["H", "1a", 0.3373, 0.9558, 0.1464], ["H", "1a", 0.3824, 0.0476, 0.7083], ["H", "1a", 0.3468, 0.7314, 0.376], ["H", "1a", 0.429, 1.0029, 0.0165], ["H", "1a", 0.4639, 0.5824, 0.8454], ["H", "1a", 0.4855, 0.77, 0.8206], ["H", "1a", 0.5026, 0.3707, 0.5082], ["H", "1a", 0.5313, 0.2916, 0.0422], ["H", "1a", 0.569, 0.4937, 0.1985], ["H", "1a", 0.616, 0.9332, 0.293], ["H", "1a", 0.622, 0.483, 0.0297], ["H", "1a", 0.6693, 0.7737, 0.1792], ["H", "1a", 0.6984, 0.9594, 0.15], ["H", "1a", 0.7465, 0.2285, 0.2492], ["H", "1a", 0.754, 0.4014, 0.4161], ["H", "1a", 0.8005, 0.6047, 0.7429], ["H", "1a", 0.8059, 0.7895, -0.0033], ["H", "1a", 0.8751, 0.7081, 0.4467], ["H", "1a", 0.884, 0.2136, 0.5426], ["H", "1a", 0.9349, 0.7368, 0.2916], ["H", "1a", 0.9588, 0.4052, 0.4235], ["O", "1a", 0.0399, 0.54, 0.8498], ["O", "1a", 0.1314, 0.1439, 0.1028], ["O", "1a", 0.3289, 0.6404, 0.0628], ["O", "1a", 0.6269, 0.0991, 0.579], ["O", "1a", 0.7003, 0.1456, 0.9484], ["O", "1a", 0.9086, 0.4306, 0.1343], ["N", "1a", 0.1168, 0.3971, 1.0001], ["N", "1a", 0.8914, 0.9618, 0.8335], ["N", "1a", 0.9448, 0.267, 0.9194]], "relaxed_in": "r²SCAN+rVV10", "starting_structure": "a measured one from the Crystallography Open Database"}, "ground_state": {"method": "r²SCAN+rVV10", "program": "dft", "energy_above_hull_meV_per_atom": 176, "magnetic_order": "none"}, "notes_on_the_results": {"notes": ["Electrons, whose edge lies at the zone-boundary point k = (0.5, 0.5, −0.5): 7.65 mₑ at 8° from [110], 41.0 at 10° from [1−10] and 100 at 4° from the normal to the ab plane, with a harmonic mean of 18.2. Their density-of-states mass, with all bands and valleys, is 9.65 mₑ. At the edge's own wavevector, the next band lies 1.12 eV higher. Among the states within 0.1 eV of the edge, that vertical distance falls to about 0.95 eV.", "Holes, whose edge lies at the zone-boundary point k = (0.5, 0, −0.5): 12.8 mₑ at 15° from [110], 14.7 at 15° from the normal to the ab plane and 81 at 3° from [1−10], with a harmonic mean of 19.0. Their density-of-states mass, with all bands and valleys, is 8.92 mₑ. At the edge's own wavevector, the next band lies 0.37 eV lower. Among the states within 0.1 eV of the edge, that vertical distance falls to about 0.21 eV.", "The remaining notes are on the crystal's structure and ground state.", "The crystal's relaxation moved far from the starting structure.", "Its volume ends 6% smaller than in the measured structure from which it began. The calculation leaves out thermal and zero-point expansion."], "on_the_method": {"known_error": "We have no test on crystals of molecules or on bands as narrow as its electrons' and holes', whose masses depend strongly on the functional, and whose real carriers often hop as small polarons."}}, "run_times": {"this_property": ["r²SCAN+rVV10 single point with band energies, 4 runs (66 atoms, 3×3×3 k-mesh): from 28 s (bands at 51 k-points) to 1.8 min (bands at 320 k-points) on 16 vCPUs, summing to 4.2 min.", "BoltzTraP2, band interpolation and Boltzmann transport (66 atoms, 3 bands, 142 irreducible k-points): 2 s on 4 vCPUs (AMD EPYC).", "Together these used 67 vCPU-minutes."]}}